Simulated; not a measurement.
{"formula": "Ba3FeRhO6", "space_group": "R-3c", "property": "effective masses", "method": {"name": "r²SCAN+U without spin–orbit coupling or phonons, as the bare bands' conductivity masses, averaged over each edge's carriers at 300 K", "program": "The DFT code and BoltzTraP2 26.3.1"}, "notes": ["A carrier's mass is the harmonic mean over directions.", "The distance to the next band is the least at one k-point, among the states within 0.1 eV of the edge.", "The masses are averaged over magnetic domains.", "The moments are held in their order, which a real crystal may have lost at 300 K. Another order, even of nearly the same energy, can halve or double a heavy mass.", "These masses can depend strongly on the U, and with the same U two codes differed by a quarter in one of our tests. Real carriers in such a crystal may hop as small polarons, which are left out.", "The remaining notes are on the crystal's structure and ground state.", "In our tests on oxides, the gap in r²SCAN with a U missed measured ones by 0.5 eV on average, and was about as often too wide as too narrow.", "r²SCAN+U can choose the wrong magnetic order, or give one to a crystal that really has none."], "caution": "Some of these results are doubtful; see the notes after them.", "values": {"electron_mass_mₑ": 31, "electron_masses_by_direction_mₑ": {"in the ab plane": 30, "along c": 36}, "electron_density_of_states_mass_mₑ": 14, "effective_density_of_conduction_states_at_300_K_per_cm3": 1.3e+21, "distance_to_the_next_conduction_band_of_its_spin_eV": 0.0, "hole_mass_mₑ": 8.0, "hole_masses_by_direction_mₑ": {"in the ab plane": 21, "along c": 3.6}, "hole_density_of_states_mass_mₑ": 14, "effective_density_of_valence_states_at_300_K_per_cm3": 1.3e+21, "distance_to_the_next_valence_band_of_its_spin_eV": 0.0}, "structure": {"cell": {"a": 10.123, "c": 11.187}, "sites": [["Ba", "18e", 0.3691, 0, 0.25], ["Fe", "6a", 0, 0, 0.25], ["Rh", "6b", 0, 0, 0], ["O", "36f", 0.0187, 0.1611, 0.3774]], "relaxed_in": "r²SCAN+U (U = 2.5 eV on Fe)", "starting_structure": "a guess, made by putting other elements into another crystal's structure, and relaxing or resizing it with learned potentials"}, "ground_state": {"method": "r²SCAN+U", "program": "dft", "energy_above_hull_meV_per_atom": 0, "magnetic_order": "antiferromagnetic"}, "notes_on_the_results": {"notes": ["The magnetic cell is twice as large as the crystal's primitive cell. That folds the bands, so the next band can be the same one, brought from another wavevector."], "on_the_method": {"known_error": "We have no test on magnets or on bands as narrow as its electrons' and holes', whose masses depend strongly on the functional and the U, and whose real carriers often hop as small polarons."}}, "run_times": {"this_property": ["r²SCAN+U single point with band energies, 7 runs (44 atoms, 64 k-points, spin-polarised): from 75 s (bands at 32 k-points) to 4.2 min (bands at 209 k-points) on 16 vCPUs (AMD EPYC), summing to 24 min.", "BoltzTraP2, band interpolation and Boltzmann transport (44 atoms, 36 bands, 456 irreducible k-points): 6 s on 4 vCPUs (AMD EPYC).", "Together these used 6.4 vCPU-hours."]}}